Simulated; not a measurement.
{"property": "core-level binding energies and their shifts (XPS)", "surface": "hydroxylated α-Al₂O₃(0001), with 15.3 bridging OH per nm²", "species": "What this step leaves on the surface.", "step": "First ligand exchange, on hydroxylated α-Al₂O₃(0001), with 15.3 bridging OH per nm²: RuCp₂ binds at O–H and loses Cp as CpH", "equation": "O–H* + RuCp₂ → O–Ru(C₅H₅)* + CpH", "notation": "A star marks what is bound to the surface. Cp is cyclopentadienyl.", "molecules": ["RuCp₂, bis(cyclopentadienyl)ruthenium", "CpH, cyclopentadiene"], "structure_from": "r²SCAN+rVV10 in our DFT code relaxed it, after a search with a learned potential. In that functional the step's energy is +1.45 eV, where a negative one is downhill. That doesn't show that the step occurs, and the product may have lower forms.", "series": ["Core levels after a step on several surfaces: RuCp₂ binds at X–H and loses Cp as CpH, changing the surface", "Core levels after a step on hydroxylated α-Al₂O₃(0001), with 15.3 bridging OH per nm²: M(C₅H₅)₂ binds at O–H and loses Cp as CpH, changing the central atom M", "Core levels after a step on hydroxylated α-Al₂O₃(0001), with 15.3 bridging OH per nm²: RuL₂ binds at O–H and loses L as HL, changing the ligand L"], "slab": "The slab was cut from the bulk crystal, with 4 Al–O₃–Al layers, of which the lowest is held. Each outer Al was replaced by three H. Its back is bare and relaxed. Here its cell has 49 Al, 84 O, 25 H, Ru and 5 C in all, on 1.37 nm², which makes 0.73 of the added species per nm².", "definition": "A binding energy is the energy that takes one electron out of that atom's core shell, with the other electrons relaxed and the nuclei held, as in the main line of an X-ray photoelectron spectrum (XPS). It counts from the clean face's vacuum level, with the substrate's own lines held where they are on the clean face, as spectra are aligned in practice. A measured spectrum counts from the sample's Fermi level, and so lies several eV lower, so it's the distances between the lines here, the substrate's included, that compare with one. A shift is this line less the other, so that a positive one is a higher binding energy. Its initial-state part is the change in the depth of the shell's Kohn–Sham level without a hole, and its final-state part is the rest, which is negative where the hole is better screened. Satellites, multiplets and vibrations are left out.", "method": "Plane-wave PAW DFT in VASP 6.6.1, in r²SCAN, HSE06 and PBEsol, all on that one structure, with a cutoff of 450 eV, real-space projectors, Gaussian smearing of 0.05 eV, the Γ point, and the Coulomb kernel cut off across the vacuum. The PAW files are Al_GW, O, H, Ru and C. Each energy is the difference of two self-consistent total energies, with and without the hole (ΔSCF). The hole is spherical and has no spin, and the rest of the core is frozen. The runs have no spin. The electron leaves the slab. Our own classical correction turns the thin slab, with a hole in every cell, into a thick solid with one hole. It treats the hole as a charge in a layered dielectric (after Komsa and Pasquarello, Phys. Rev. Lett. 110, 095505, 2013), whose permittivity is the slab's own answer to a field in r²SCAN. With a hole the bands' fillings are held, with few or no empty bands, so VASP's warnings of too few bands and of their order are expected. The energy is minimised until a step gains under 3 meV, or for at most 16 steps (twice, if those still gain over 30), in PBEsol from the ground state's orbitals, and then in each other functional from the last one's. That aims at the state which grows out of the ground state, though where the hole pulls an empty level down, electrons can drift into it. Charges are Bader's, from critic2, and count the hole's own. They're only a rough guide to a shift, since a hole makes its atom's basin swell, and the border between two atoms of one element moves easily. So a species' gain of Bader electrons overstates what the hole draws from the slab, most of all where its atom is bonded to the surface. A bond here is a distance within about 0.4 Å of the sum of two covalent radii.", "scale": "The calculation gives only differences, so each functional is made to match one measured line of each element, which no shift depends on: Ru 3d5/2 at 280 eV from the Fermi level in ruthenium (as given by the X-Ray Data Booklet), with HSE06 made to match r²SCAN on RuCp2 gas instead; C 1s at 290.84 eV in CH4 gas (as given by Wang and Chong, 2025); O 1s at 539.9 eV in H2O gas (as given by Ozaki et al., 2016); Al 2p3/2 at 72.7 eV from the Fermi level in aluminium (as given by Preobrajenski et al., 2021), with HSE06 made to match r²SCAN on AlCl3 gas instead. ", "known_errors": "Our lab check was on OH, water and small molecules on oxides, half of them on TiO₂. r²SCAN missed 14 measured shifts between two lines of one element in one sample by 0.30 eV on average, or 11% of their mean size (HSE06 by 0.31 eV and PBEsol by 0.29 eV), and by 1.1 at most, and had the right sign in 14 of the 14 of 0.2 eV or more. It missed 4 distances between lines of unlike elements by 0.34 eV on average, or 0.16% (HSE06 by 0.26 eV and PBEsol by 0.53 eV), and by 0.5 at most. That met our own marks. It had no case like this one, with such a species on this sort of substrate, so these values' errors may be larger. A transition metal's own line in a compound is less sure: r²SCAN missed 6 measured shifts of Ti, Cr, Fe and Co between gases by 0.45 eV on average, or 18% (HSE06 by 0.30 eV). The scale of Ru and Al is set in a metallic crystal, and carries over to other materials less well. On such scales r²SCAN's binding energies of gases were off from measurements by -0.1 to +0.1 eV for Sn, -1.2 to -0.3 eV for Ti, -1.1 to -0.3 eV for Cr, +0.3 to +0.4 eV for Fe and +0.2 to +0.9 eV for Co (at most 0.3%), and no other element was tested. A distance between such a line and another element's has that error too, and shifts between like compounds should be surer. On the molecules by which we chose the PAW files, r²SCAN's shifts differed on average from those of all-electron PySCF, whose whole core relaxes, by 0.34 eV for Ru (5%; 3 molecules; 0.07 eV in the final-state part alone), 0.05 eV for C (1%; 10 molecules; 0.03 eV in the final-state part alone), 0.03 eV for O (2%; 8 molecules; 0.05 eV in the final-state part alone) and 0.15 eV for Al (6%; 6 molecules; 0.09 eV in the final-state part alone). In tests on a few insulators and semiconductors, a line moved by 0.03 eV on average and 0.16 at most with the holes twice as far apart, at the same coverage (21 holes, in PBEsol); by 0.03 eV on average and 0.10 at most with a thicker slab (9 holes, in PBEsol); by 0.01 eV on average and 0.08 at most with a finer k-mesh (15 holes, in PBEsol); by 0.03 eV on average and 0.13 at most with a cutoff of 600 eV and exact projectors (9 holes, in r²SCAN). Between our thin slabs of one compound, the distance of the substrate's own lines from each other varies by up to about 0.4 eV (0.7 in SrTiO₃). No shift of a surface species from a free molecule was checked against measurements, and such a one also has the error of the face's vacuum level. The lines are for this coverage, and include the field of the species in the other cells. In three PBEsol tests outside metals, a quarter of the coverage moved a line by 0.14 to 0.37 eV, or 14 to 27% of the species' change to the vacuum level. A line also depends on its structure: bonds 0.02 Å shorter moved one molecule's Hf 4f by 0.22 eV.", "substrate": {"about": "Its own lines are of a hole on one atom near the clean slab's middle, which is only 4 Å under its outermost atoms, moved by their initial-state shifts to the mean of that element's atoms there.", "binding_energy_eV": {"Al 2p3/2": {"r²SCAN": 77.52, "HSE06": 77.42, "PBEsol": 77.28}, "O 1s": {"r²SCAN": 534.24, "HSE06": 534.16, "PBEsol": 534.34}}, "standard_deviation_of_those_atoms'_levels_in_r²SCAN_eV": {"Al": 0.13, "O": 0.04}, "electronic_permittivity_in_the_slab's_middle_in_r²SCAN": 3.2, "change_of_the_vacuum_level_from_the_clean_face's_in_r²SCAN_eV": 0.33}, "lines": [{"line": "Ru 3d5/2", "atom": "Ru1", "which_is": "Ru in C5H5Ru, bonded to 5 C, and to 3 O of the surface", "atoms_like_it_with_itself": 1, "bond_lengths_ang": {"C": [2.08, 2.1, 2.1, 2.11, 2.16], "surface O": [2.04, 2.2, 2.36]}, "height_over_the_clean_face's_outermost_heavy_atom_ang": 1.5, "binding_energy_eV": {"r²SCAN": 284.85, "HSE06": 284.99, "PBEsol": 284.66}, "shifts": [{"from": "free RuCp2's Ru bonded to 10 C", "eV": {"r²SCAN": -0.91, "HSE06": -0.78, "PBEsol": -1.05}, "initial-state_part_in_r²SCAN_eV": -0.31, "final-state_part_in_r²SCAN_eV": -0.6}], "in_r²SCAN": {"bader_charge_without_and_with_the_hole_e": [0.88, 0.7], "species'_gain_of_bader_electrons_with_the_hole": 0.41, "correction_for_the_hole's_images_already_included_eV": 2.51}}, {"line": "C 1s", "atom": "C2", "which_is": "C in C5H5Ru, bonded to H, 2 C and Ru", "atoms_like_it_with_itself": 5, "bond_lengths_ang": {"H": [1.08], "C": [1.44, 1.44], "Ru": [2.08]}, "height_over_the_clean_face's_outermost_heavy_atom_ang": 3.1, "binding_energy_eV": {"r²SCAN": 289.07, "HSE06": 289.23, "PBEsol": 289.11}, "shifts": [{"from": "free RuCp2's C bonded to H, 2 C and Ru", "eV": {"r²SCAN": -1.01, "HSE06": -0.94, "PBEsol": -1.11}, "initial-state_part_in_r²SCAN_eV": -0.31, "final-state_part_in_r²SCAN_eV": -0.7}], "in_r²SCAN": {"bader_charge_without_and_with_the_hole_e": [-0.11, -1.17], "species'_gain_of_bader_electrons_with_the_hole": 0.24, "range_of_the_like_atoms'_initial-state_shifts_from_this_one_eV": [-0.14, 0.11], "correction_for_the_hole's_images_already_included_eV": 2.52}}, {"line": "O 1s", "atom": "O3", "which_is": "surface O bonded to H and 2 Al, and to Ru of the species", "atoms_like_it_with_itself": 2, "bond_lengths_ang": {"H": [0.98], "Al": [1.84, 1.98], "species Ru": [2.2]}, "hydrogen_bonds": ["donated to O, 2.18 Å from the H", "donated to O, 2.07 Å from the H"], "height_over_the_clean_face's_outermost_heavy_atom_ang": 0.0, "binding_energy_eV": {"r²SCAN": 535.86, "HSE06": 535.82, "PBEsol": 535.9}, "shifts": [{"from": "the substrate's own line", "eV": {"r²SCAN": 1.62, "HSE06": 1.66, "PBEsol": 1.56}, "initial-state_part_in_r²SCAN_eV": 1.3, "final-state_part_in_r²SCAN_eV": 0.32}], "in_r²SCAN": {"bader_charge_without_and_with_the_hole_e": [-1.46, -0.92], "correction_for_the_hole's_images_already_included_eV": 2.26}}, {"line": "O 1s", "atom": "O4", "which_is": "surface O bonded to 2 Al, and to Ru of the species", "atoms_like_it_with_itself": 1, "bond_lengths_ang": {"Al": [1.78, 1.85], "species Ru": [2.04]}, "hydrogen_bonds": ["accepted from O, 2.04 Å from the H"], "height_over_the_clean_face's_outermost_heavy_atom_ang": -0.1, "binding_energy_eV": {"r²SCAN": 533.11, "HSE06": 533.02, "PBEsol": 533.36}, "shifts": [{"from": "the substrate's own line", "eV": {"r²SCAN": -1.13, "HSE06": -1.14, "PBEsol": -0.98}, "initial-state_part_in_r²SCAN_eV": -0.79, "final-state_part_in_r²SCAN_eV": -0.34}], "in_r²SCAN": {"bader_charge_without_and_with_the_hole_e": [-1.45, -0.87], "correction_for_the_hole's_images_already_included_eV": 2.29}}], "agreement_of_the_functionals": {"shifts_whose_sign_they_agree_on": 4, "shifts_whose_sign_they_disagree_on": 0, "their_mean_span": "0.18 eV, or 15% of the shifts' mean size"}, "clean_face's_top_atoms'_binding_energies_in_r²SCAN_eV": ["O bonded to H and 2 Al, 0.0 Å deep: 535.89", "O bonded to 4 Al, 2.2 Å deep: 534.48"], "structure": {"about": "In Å, with z along the outward normal. The atoms with lines are numbered, and the rest of the species and the slab's nearest atoms follow.", "cell_ang": [[12.576, 0.0, 0.0], [-6.288, 10.891, 0.0], [0.0, 0.0, 21.0]], "atoms": ["Ru1 0.00 0.00 0.00", "C2 -1.08 0.91 1.53", "O3 1.35 0.81 -1.53", "O4 -1.13 0.39 -1.65", "C 0.33 1.15 1.73", "C 0.99 -0.11 1.91", "C -0.01 -1.13 1.78", "C -1.30 -0.51 1.57", "H 0.81 2.12 1.74", "H 2.03 -0.27 2.12", "H 0.16 -2.19 1.83", "H -2.24 -1.02 1.49", "H -1.83 1.67 1.36", "H 2.06 1.46 -1.39", "Al -2.68 0.85 -2.40", "Al 1.80 -0.69 -2.50", "Al -0.07 1.36 -2.81", "H -1.56 -1.60 -1.51", "O 0.68 -1.73 -1.46", "H -0.15 2.51 -0.72", "H -3.42 -0.54 -0.73", "O -1.62 1.82 -3.73", "O 0.42 -0.23 -3.72", "O -0.30 2.86 -1.60", "H 1.22 -2.17 -0.79", "O -2.45 -0.60 -3.73", "O 2.90 0.26 -3.70", "O 1.15 2.52 -3.70", "O 3.31 -1.15 -1.61", "O -3.84 -0.26 -1.55", "H 3.43 -0.87 -0.70", "O -3.13 2.39 -1.55", "O 2.40 3.49 -1.59", "O -2.25 -2.27 -1.55", "H -2.37 3.00 -1.53", "O 4.23 1.30 -1.55", "H -0.15 -3.90 -0.70"]}, "run_times": ["the ground state of a slab in VASP, in PBEsol and then r²SCAN and then HSE06, with its answer to a field (164 atoms): 1,874 s on 16 vCPUs (AMD EPYC).", "a core hole of a slab in VASP, in PBEsol and then r²SCAN and then HSE06, 4 runs (164 atoms): 882 to 1,009 s each on 16 vCPUs (Intel Xeon)."]}